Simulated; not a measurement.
{"film": "amorphous In–Ga–Zn oxide (In:Ga:Zn = 2:1:2)", "defect": "one added H", "method": "Plane-wave PAW DFT in VASP 6.6.1, with the potentials In_d, Ga_d_GW, Zn, O and H, at 450 eV, in a periodic amorphous cell of about 72 metal atoms, made self-consistent at the one k-point (¼, ¼, ¼). Each run begins with a rough one in PBEsol, which in a charged cell gives a BRMIX warning, as it starts from neutral atoms. Every run is a single point at a structure that r²SCAN relaxed in our DFT code, in a cell that a learned potential had quenched. A defect's structure is a minimum from a search about one site. It needn't be the lowest there, nor its charge the stable one. The cell has one defect for about 100 O, and a uniform background cancels any charge. Its O are matched to the perfect film's by the least movement, which also names any vacant site, and a distance from the defect is from the nearest of that site and its H. r²SCAN and LAK are meta-GGAs, and HSE06 is a screened hybrid. A quadrupole coupling, as NMR sees it, is C_Q = eQV_zz/h, where V_zz is the largest principal value in size of the electric field gradient at the nucleus, with the atoms at rest and no spin. η is that tensor's asymmetry, from 0 to 1, and near 1 the sign of C_Q means little. Q is 2.85783 for ²H, −25.58 for ¹⁷O, 772 for ¹¹⁵In, 107 for ⁷¹Ga and 122 for ⁶⁷Zn, in mb (Pyykkö, Mol. Phys. 116, 1328, 2018), the last good to 8%. The cores are frozen, so their polarisation is left out. The atoms described are any H, any hydroxyl's O, the nearest metal to any H on metal and, where electrons are trapped, the nearby metal or pair of metals whose spheres gain most s electrons in r²SCAN. Beside an H, those must also match the metals that hold the electrons in our DFT code. If that leaves no O or no metal, the most changed one is added, which is that within 4 Å whose 1s level the defect moves most, up or down. In, Ga and Zn count as bonded to O within 2.65, 2.35 and 2.5 Å, and to H within 2.45, 2.2 and 2.25, and H to O within 1.3.", "film's_making": "The film is modelled by 7 cubic, periodic and stoichiometric cells of 161 atoms, with no surface and no hydrogen of their own. A learned potential cooled each from a melt, at 10 K/ps from 1,900 to 700 K, at no pressure. 1 more of this film's cells was dropped for beginning to crystallise. r²SCAN relaxed the cells to zero pressure, though a cube keeps a shear stress of about 1 GPa, and aged them: it put a vacancy (neutral, and +2) or a proton at each O, or a hydride beside each metal atom, relaxed, undid that and relaxed again, and kept any form that was over 0.04 eV lower with no O–O or metal–metal bond. A wider search can still find lower ones. A sputtered or ALD film isn't made so, and its structure may differ.", "known_errors": "Against PySCF's r²SCAN with all electrons in 11 small molecules, the gradients at In, Ga and Zn were on average 10 to 12% too small with the usual potentials, and 2 to 4% with semicore ones, which free the next s and p shells. With either they were about 4% too small at O, and 3% too large at H. In four cells of amorphous InGaZnO₄, semicore potentials raised In's by 10%, Ga's by 9% and Zn's by 4%. No value here is corrected for that. In five defects' cells with the usual potentials, a cutoff of 600 eV or four k-points moved an element's in r²SCAN by under 1% on average. No larger cell was tried, and no second code has repeated a film.", "lab_check": "Against seven measured couplings of Zn, Ga and O in crystalline oxides and hydroxides, r²SCAN's median miss was 20%, which misses our bar of 15%, LAK's 20% and HSE06's 18%. r²SCAN's were 20 to 26% too small at three Ga, 43% at the one Zn, and up to 17% too large at three O. With semicore potentials, which we tried afterwards, its median miss was 18%. We found none at In or H, or in a film.", "series": "Quadrupole couplings: added H atoms in amorphous In–Ga–Zn oxide (In:Ga:Zn = 2:1:2)", "cell": {"name": "cell 2, site 106", "atoms_with_no_defect": "In28 Ga14 Zn28 O91", "side_Å": 12.71, "film's_density_g/cm³": 6.03}, "charge": "−1", "hydrogen_is": "H on metal", "atoms_within_4_Å_of_the_defect_or_described_below,_by_their_numbers_in_this_cell,_xyz_in_Å": "H 161: 0.00 0.00 0.00; Zn 57: -1.41 0.13 0.82; In 1: 1.27 -0.26 1.58; O 135: 1.99 -1.53 0.03; O 96: -0.58 0.39 2.59; Zn 47: 1.80 -1.07 -1.91; O 101: 1.97 1.96 -1.00; O 134: 1.67 1.77 1.78; O 141: -2.82 -1.06 0.24; O 118: -1.71 -0.56 -2.47; O 121: -2.59 1.60 0.32; Zn 56: 1.37 3.16 0.40; Zn 50: -1.68 3.11 -0.47; Zn 66: -0.09 2.25 2.85; O 91: 1.06 -0.08 -3.51; O 112: -0.81 2.75 -2.29; O 139: -0.83 -3.59 -0.39; In 27: -2.61 -2.20 -1.54; In 10: 1.22 2.03 -2.94; In 17: 1.33 -3.64 0.01; O 117: 1.02 -2.82 -2.48; Ga 38: 3.65 1.20 -0.70; O 80: 1.64 -1.20 3.35; In 26: -2.29 1.42 -2.94", "about_this_form": ["This form came from a search for H on metal, which usually isn't the lowest at this charge: in r²SCAN a hydroxyl beside a metal–metal bond is often lower."], "nuclei": [{"nucleus": "²H of atom 161", "is": "an H on metal", "neighbours_(and_how_many_O_each_metal_has)": "Zn at 1.64 Å (3 O), In at 2.05 Å (4 O); nearest O at 2.51 and 2.68 Å", "C_Q_MHz": {"r²SCAN": 0.044, "LAK": 0.045, "HSE06": 0.045}, "η": {"r²SCAN": 0.69, "LAK": 0.7, "HSE06": 0.68}}, {"nucleus": "¹⁷O of atom 96", "is": "the most changed O within 4 Å", "neighbours_(and_how_many_O_each_metal_has)": "Zn at 1.95 Å (4 O), Zn at 1.97 Å (5 O), Zn at 1.98 Å (3 O), In at 2.21 Å (4 O)", "from_the_defect_Å": 2.68, "in_the_perfect_film": "Zn at 1.87 Å (4 O), Zn at 2.00 Å (4 O), Zn at 2.03 Å (5 O), In at 2.17 Å (4 O)", "moved_from_there_Å": 0.19, "in_the_perfect_film_in_r²SCAN": {"C_Q_MHz": 1.76, "η": 0.89}, "C_Q_MHz": {"r²SCAN": 3.1, "LAK": 2.98, "HSE06": 3.07}, "η": {"r²SCAN": 0.6, "LAK": 0.6, "HSE06": 0.61}}, {"nucleus": "⁶⁷Zn of atom 57", "is": "the nearest metal to an H on metal", "neighbours": "O at 1.93, 1.95 and 1.98 Å; H at 1.64 Å; nearest metal In at 2.82 Å", "from_the_defect_Å": 1.64, "in_the_perfect_film": "O at 1.87, 1.94, 2.01 and 2.13 Å; nearest metal Zn at 2.76 Å", "moved_from_there_Å": 1.02, "in_the_perfect_film_in_r²SCAN": {"C_Q_MHz": -30.2, "η": 0.87}, "C_Q_MHz": {"r²SCAN": -18.3, "LAK": -18.5, "HSE06": -19.0}, "η": {"r²SCAN": 0.82, "LAK": 0.82, "HSE06": 0.8}}], "other_atoms_within_4_Å": {"columns": "the atom (and its neighbours), its distance from the defect in Å, C_Q in MHz in the perfect film in r²SCAN, the same here in r²SCAN, LAK and HSE06, and η here in r²SCAN", "rows": ["In 1 (4 O and 1 H, was 4 O) 2.05 347 263 258 279 0.27", "O 135 (In2Zn2) 2.51 -3.10 -1.93 1.82 -1.98 0.96", "Zn 47 (4 O) 2.83 35.1 37.6 38.4 37.8 0.06", "O 101 (InGaZn) 2.95 4.69 5.28 4.94 5.43 0.50", "O 134 (In2Zn2) 3.01 3.15 2.97 2.85 3.14 0.47", "O 141 (InZn3) 3.02 1.79 1.28 1.24 1.32 0.85", "O 118 (In3) 3.05 4.31 4.55 4.12 4.87 0.81", "O 121 (Zn4) 3.07 -2.02 -1.95 -1.94 -1.97 0.81", "Zn 56 (4 O) 3.46 21.6 19.5 19.9 20.0 0.74", "Zn 50 (4 O) 3.57 -17.0 -18.7 -19.0 -19.6 0.83", "Zn 66 (4 O) 3.64 30.0 32.6 33.3 32.8 0.43", "O 91 (In2Zn2) 3.67 3.42 3.53 3.35 3.67 0.59", "O 112 (In2Zn2) 3.67 -2.42 2.58 2.36 2.77 0.91", "O 139 (In4) 3.70 -2.47 -2.57 -2.34 -2.76 0.50", "In 27 (6 O) 3.75 276 301 298 316 0.52", "In 10 (6 O) 3.78 -270 -264 -263 -280 0.15", "In 17 (6 O) 3.87 -130 -124 -123 -131 0.46", "O 117 (In4Zn) 3.89 1.34 -1.33 -1.28 -1.33 0.93", "Ga 38 (4 O) 3.91 22.1 23.2 23.0 23.9 0.12", "O 80 (In2Zn) 3.92 5.57 5.38 4.94 5.66 0.36", "In 26 (4 O) 3.99 -206 219 216 232 0.95"]}, "run_times": ["r²SCAN ground state, with core levels and field gradients, in VASP, 2 runs (161 to 162 atoms): 613 to 639 s each on 16 vCPUs (AMD EPYC).", "LAK ground state, with core levels and field gradients, in VASP (162 atoms): 810 s on 16 vCPUs (Intel Xeon).", "HSE06 ground state, with core levels and field gradients, in VASP (162 atoms): 3,976 s on 16 vCPUs (AMD EPYC)."]}